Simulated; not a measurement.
{"formula": "C16H8F3NS3", "space_group": "P-1", "property": "electric field gradients and quadrupole couplings", "method": {"name": "r²SCAN+rVV10", "program": "dft", "known_error": "In our tests on 74 crystals, 83 quadrupole couplings of various elements lay typically 10% from the measured ones, and within 25% four times in five, though small ones can be far off."}, "notes": ["The gradients are for atoms at rest. Vzz is the tensor's principal value of largest size. A coupling is the size of eQVzz/h, for the isotope's tabulated quadrupole moment Q (Stone, IAEA, INDC(NDS)-0833, 2021). A site's number counts its element's sites in the structure's order.", "Our tests had no ²H, and no ¹⁴N in a molecule. Where water or a CH₃, NH₃ or NH₄ group turns, a measured coupling is an average, and can be far smaller."], "caution": "Some of these results are doubtful; see the notes after them.", "values": {"sites": {"C1": {"Vzz_1e21_V_per_m2": 2.16, "asymmetry": 0.83}, "C2": {"Vzz_1e21_V_per_m2": -1.82, "asymmetry": 0.77}, "C3": {"Vzz_1e21_V_per_m2": 3.05, "asymmetry": 0.14}, "C4": {"Vzz_1e21_V_per_m2": 2.93, "asymmetry": 0.16}, "C5": {"Vzz_1e21_V_per_m2": 2.82, "asymmetry": 0.18}, "C6": {"Vzz_1e21_V_per_m2": 2.68, "asymmetry": 0.29}, "C7": {"Vzz_1e21_V_per_m2": -4.06, "asymmetry": 0.06}, "C8": {"Vzz_1e21_V_per_m2": -2.45, "asymmetry": 0.16}, "C9": {"Vzz_1e21_V_per_m2": 2.96, "asymmetry": 0.18}, "C10": {"Vzz_1e21_V_per_m2": 3.04, "asymmetry": 0.09}, "C11": {"Vzz_1e21_V_per_m2": -2.34, "asymmetry": 0.03}, "C12": {"Vzz_1e21_V_per_m2": 3.16, "asymmetry": 0.02}, "C13": {"Vzz_1e21_V_per_m2": 2.37, "asymmetry": 0.35}, "C14": {"Vzz_1e21_V_per_m2": 3.05, "asymmetry": 0.14}, "C15": {"Vzz_1e21_V_per_m2": -1.42, "asymmetry": 0.48}, "C16": {"Vzz_1e21_V_per_m2": 1.67, "asymmetry": 0.38}, "H1": {"Vzz_1e21_V_per_m2": 2.84, "asymmetry": 0.06, "isotope": "2H", "quadrupole_coupling_size_MHz": 0.196, "highest_NQR_line_MHz": 0.15}, "H2": {"Vzz_1e21_V_per_m2": 2.93, "asymmetry": 0.06, "isotope": "2H", "quadrupole_coupling_size_MHz": 0.203, "highest_NQR_line_MHz": 0.155}, "H3": {"Vzz_1e21_V_per_m2": 2.8, "asymmetry": 0.07, "isotope": "2H", "quadrupole_coupling_size_MHz": 0.194, "highest_NQR_line_MHz": 0.149}, "H4": {"Vzz_1e21_V_per_m2": 2.86, "asymmetry": 0.08, "isotope": "2H", "quadrupole_coupling_size_MHz": 0.198, "highest_NQR_line_MHz": 0.152}, "H5": {"Vzz_1e21_V_per_m2": 2.89, "asymmetry": 0.05, "isotope": "2H", "quadrupole_coupling_size_MHz": 0.2, "highest_NQR_line_MHz": 0.152}, "H6": {"Vzz_1e21_V_per_m2": 2.8, "asymmetry": 0.07, "isotope": "2H", "quadrupole_coupling_size_MHz": 0.194, "highest_NQR_line_MHz": 0.149}, "H7": {"Vzz_1e21_V_per_m2": 2.89, "asymmetry": 0.06, "isotope": "2H", "quadrupole_coupling_size_MHz": 0.2, "highest_NQR_line_MHz": 0.153}, "H8": {"Vzz_1e21_V_per_m2": 2.87, "asymmetry": 0.06, "isotope": "2H", "quadrupole_coupling_size_MHz": 0.199, "highest_NQR_line_MHz": 0.152}, "N": {"Vzz_1e21_V_per_m2": -7.96, "asymmetry": 0.03, "Vzz_axis": "at 55° to its shortest bond (to C)", "isotope": "14N", "quadrupole_coupling_size_MHz": 3.94, "highest_NQR_line_MHz": 2.98}, "S1": {"Vzz_1e21_V_per_m2": 16.1, "asymmetry": 0.57, "isotope": "33S", "quadrupole_coupling_size_MHz": 27.0, "highest_NQR_line_MHz": 14.2}, "S2": {"Vzz_1e21_V_per_m2": -28.3, "asymmetry": 0.6, "isotope": "33S", "quadrupole_coupling_size_MHz": 47.5, "highest_NQR_line_MHz": 25.2}, "S3": {"Vzz_1e21_V_per_m2": -29.0, "asymmetry": 0.63, "isotope": "33S", "quadrupole_coupling_size_MHz": 48.6, "highest_NQR_line_MHz": 25.9}, "F1": {"Vzz_1e21_V_per_m2": 27.4, "asymmetry": 0.05}, "F2": {"Vzz_1e21_V_per_m2": 27.2, "asymmetry": 0.05}, "F3": {"Vzz_1e21_V_per_m2": 27.3, "asymmetry": 0.05}}}, "structure": {"cell": {"a": 4.154, "b": 12.86, "c": 13.436, "alpha": 78, "beta": 88.62, "gamma": 87.47}, "sites": [["C", "2i", 0.0008, 0.277, 0.455], ["C", "2i", 0.0106, 0.2903, 0.9293], ["C", "2i", 0.0766, 0.364, 0.8405], ["C", "2i", 0.0766, 0.3824, 0.452], ["C", "2i", 0.106, 0.1838, 0.9384], ["C", "2i", 0.1119, 0.2281, 0.3762], ["C", "2i", 0.1625, 0.6733, 0.9843], ["C", "2i", 0.1905, 0.7783, 0.46], ["C", "2i", 0.2404, 0.3311, 0.7608], ["C", "2i", 0.2546, 0.4383, 0.3714], ["C", "2i", 0.2769, 0.1516, 0.859], ["C", "2i", 0.2914, 0.2839, 0.2959], ["C", "2i", 0.3485, 0.2253, 0.7687], ["C", "2i", 0.3621, 0.3893, 0.2928], ["C", "2i", 0.4803, 0.8068, 0.3167], ["C", "2i", 0.4822, 0.9081, 0.3365], ["H", "2i", -0.0031, 0.4466, 0.8333], ["H", "2i", -0.0068, 0.4185, 0.5142], ["H", "2i", 0.0475, 0.1258, 1.0065], ["H", "2i", 0.056, 0.1463, 0.3768], ["H", "2i", 0.2839, 0.3872, 0.6902], ["H", "2i", 0.3088, 0.5204, 0.37], ["H", "2i", 0.3758, 0.2452, 0.2354], ["H", "2i", 0.5029, 0.4325, 0.2297], ["N", "2i", 0.3151, 0.7356, 0.387], ["S", "2i", 0.2708, 0.913, 0.4468], ["S", "2i", 0.3254, 0.9848, 0.7383], ["S", "2i", 0.432, 0.0186, 0.8772], ["F", "2i", 0.0385, 0.3612, 0.0783], ["F", "2i", 0.3266, 0.7524, 0.925], ["F", "2i", 0.3735, 0.5922, 0.0172]], "relaxed_in": "r²SCAN+rVV10", "starting_structure": "a measured one from the Crystallography Open Database"}, "ground_state": {"method": "r²SCAN+rVV10", "program": "dft", "energy_above_hull_meV_per_atom": 270, "magnetic_order": "none"}, "notes_on_the_results": {"notes": ["By Löwdin's projections, N's p orbital along the axis of Vzz holds 1.57 electrons, and the two across it 1.16 each on average. These counts move charge from anions to cations, so they compare only between sites with like neighbours, and to about 0.03 electron. In our tests such counts followed large changes of a gradient, but not always those of about 10%.", "Where the asymmetry is near 1, Vzz's sign and axis say little.", "The remaining notes are on the crystal's structure and ground state.", "In our tests on crystals of molecules, so narrow a gap in r²SCAN+rVV10 was typically 25 to 40% narrower than HSE06's, which may itself be too narrow."]}, "run_times": {"this_property": ["r²SCAN+rVV10 single point with electric field gradients (62 atoms, 64 k-points): 37 s on 16 vCPUs (AMD EPYC).", "r²SCAN+rVV10 single point (62 atoms, 64 k-points): 67 s on 16 vCPUs (AMD EPYC).", "Together these used 28 vCPU-minutes."]}}